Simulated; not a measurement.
{"series": "Core levels of the products of the adsorption of CF3 on bare silicides and aluminides", "what_changes": "the compound", "about": "These values are gathered from the members' own records, and the series may have further members that aren't given here. A pair of members is compared in the methods that have both. The methods disagree on it if two put it in opposite orders, each by more than any stated margin, and it's otherwise too close to tell if one is within that margin. Signs are counted likewise. A percentage is null where the mean size is within the margin. Agreement between methods doesn't show that they're right.", "quantities": [{"quantity": "F 1s binding energy from the Fermi level, in eV", "methods_and_checks": ["Plane-wave PAW DFT in VASP 6.6.1, as the difference of total energies with and without a core hole, corrected on a surface for the hole's periodic images. Each functional takes the same structure, which r²SCAN+rVV10 in our DFT code relaxed, mostly from a learned potential's proposal. Each element's binding energies are tied to one measured line, so the functionals' agreement on their size shows little, and it's their changes between members that test them. The runs have a frozen core, and on our test molecules r²SCAN's 2p shifts of Al, Si, P and S were on average 6 to 7% larger than all-electron PySCF's, by up to 0.6 eV, and some metals' were off by as large a share or more. A small shift whose initial- and final-state parts nearly cancel can be off by a larger one. A member with unlike atoms of an element gives the sort that its note names. Unless the quantity names an element, that atom can be of another element from one member to the next, as the one that binds comes first. Outside metals each face has its own zero, its vacuum level, so a change of binding energy between faces includes that of their potentials, and spectra wouldn't show it as it stands. Members can differ in their site and coverage, and their own records have the known errors."], "members": [{"member": "bare CoSi₂(111), ending in a Si–Co–Si trilayer", "note": "1s of F, bonded to Si of the surface; its sort is unchecked against measurements", "r²SCAN": 684.54, "RPBE": 684.55, "PBEsol": 684.62}, {"member": "bare NiSi(010), in the setting Pnma, whose b is the shortest axis", "note": "1s of F, bonded to Si of the surface; its sort is unchecked against measurements", "r²SCAN": 684.91, "RPBE": 684.87, "PBEsol": 684.94}, {"member": "bare NiAl(110)", "note": "1s of F, bonded to Al of the surface; its sort is unchecked against measurements", "r²SCAN": 683.43, "RPBE": 683.42, "PBEsol": 683.52}, {"member": "bare RuAl(110)", "note": "1s of F, bonded to Al and Ru of the surface; its sort is unchecked against measurements", "r²SCAN": 684.3, "RPBE": 684.22, "PBEsol": 684.33}], "agreement": {"margin": 0.1, "all methods": {"on_each_member's_sign": {"agree": 4, "disagree": 0}, "on_each_pair's_order": {"agree": 6, "disagree": 0}}, "RPBE against r²SCAN": {"on_each_member's_sign": {"agree": 4, "disagree": 0}, "on_each_pair's_order": {"agree": 6, "disagree": 0}, "mean_difference": -0.03, "mean_absolute_difference_as_percent_of_the_mean_size": 0.0, "mean_absolute_difference_in_changes_between_members_as_percent_of_their_mean_size": 6.4}, "PBEsol against r²SCAN": {"on_each_member's_sign": {"agree": 4, "disagree": 0}, "on_each_pair's_order": {"agree": 6, "disagree": 0}, "mean_difference": 0.0575, "mean_absolute_difference_as_percent_of_the_mean_size": 0.0, "mean_absolute_difference_in_changes_between_members_as_percent_of_their_mean_size": 4.9}}}, {"quantity": "C 1s binding energy from the Fermi level, in eV", "methods_and_checks": ["Plane-wave PAW DFT in VASP 6.6.1, as the difference of total energies with and without a core hole, corrected on a surface for the hole's periodic images. Each functional takes the same structure, which r²SCAN+rVV10 in our DFT code relaxed, mostly from a learned potential's proposal. Each element's binding energies are tied to one measured line, so the functionals' agreement on their size shows little, and it's their changes between members that test them. The runs have a frozen core, and on our test molecules r²SCAN's 2p shifts of Al, Si, P and S were on average 6 to 7% larger than all-electron PySCF's, by up to 0.6 eV, and some metals' were off by as large a share or more. A small shift whose initial- and final-state parts nearly cancel can be off by a larger one. A member with unlike atoms of an element gives the sort that its note names. Unless the quantity names an element, that atom can be of another element from one member to the next, as the one that binds comes first. Outside metals each face has its own zero, its vacuum level, so a change of binding energy between faces includes that of their potentials, and spectra wouldn't show it as it stands. Members can differ in their site and coverage, and their own records have the known errors."], "members": [{"member": "bare CoSi₂(111), ending in a Si–Co–Si trilayer", "note": "1s of C in CF2, bonded to 2 F, and to Si and Co of the surface; its sort is unchecked against measurements", "r²SCAN": 286.54, "RPBE": 286.54, "PBEsol": 286.74}, {"member": "bare NiSi(010), in the setting Pnma, whose b is the shortest axis", "note": "1s of C in CF2, bonded to 2 F, and to 2 Si of the surface; its sort is unchecked against measurements", "r²SCAN": 286.9, "RPBE": 286.84, "PBEsol": 287.01}, {"member": "bare NiAl(110)", "note": "1s of C in CF2, bonded to 2 F, and to Ni of the surface; its sort is unchecked against measurements", "r²SCAN": 287.25, "RPBE": 287.14, "PBEsol": 287.36}, {"member": "bare RuAl(110)", "note": "1s of C in CF, bonded to F, and to Ru of the surface; its sort is unchecked against measurements", "r²SCAN": 285.91, "RPBE": 285.83, "PBEsol": 286.06}], "agreement": {"margin": 0.1, "all methods": {"on_each_member's_sign": {"agree": 4, "disagree": 0}, "on_each_pair's_order": {"agree": 6, "disagree": 0}}, "RPBE against r²SCAN": {"on_each_member's_sign": {"agree": 4, "disagree": 0}, "on_each_pair's_order": {"agree": 6, "disagree": 0}, "mean_difference": -0.0625, "mean_absolute_difference_as_percent_of_the_mean_size": 0.0, "mean_absolute_difference_in_changes_between_members_as_percent_of_their_mean_size": 8.0}, "PBEsol against r²SCAN": {"on_each_member's_sign": {"agree": 4, "disagree": 0}, "on_each_pair's_order": {"agree": 6, "disagree": 0}, "mean_difference": 0.142, "mean_absolute_difference_as_percent_of_the_mean_size": 0.0, "mean_absolute_difference_in_changes_between_members_as_percent_of_their_mean_size": 7.1}}}, {"quantity": "shift from the substrate's own line, of a surface atom that the species has changed, in eV", "methods_and_checks": ["Plane-wave PAW DFT in VASP 6.6.1, as the difference of total energies with and without a core hole, corrected on a surface for the hole's periodic images. Each functional takes the same structure, which r²SCAN+rVV10 in our DFT code relaxed, mostly from a learned potential's proposal. Each element's binding energies are tied to one measured line, so the functionals' agreement on their size shows little, and it's their changes between members that test them. The runs have a frozen core, and on our test molecules r²SCAN's 2p shifts of Al, Si, P and S were on average 6 to 7% larger than all-electron PySCF's, by up to 0.6 eV, and some metals' were off by as large a share or more. A small shift whose initial- and final-state parts nearly cancel can be off by a larger one. A member with unlike atoms of an element gives the sort that its note names. Unless the quantity names an element, that atom can be of another element from one member to the next, as the one that binds comes first. Outside metals each face has its own zero, its vacuum level, so a change of binding energy between faces includes that of their potentials, and spectra wouldn't show it as it stands. Members can differ in their site and coverage, and their own records have the known errors."], "members": [{"member": "bare CoSi₂(111), ending in a Si–Co–Si trilayer", "note": "2p3/2 of surface Co bonded to 7 Si, and to C of the species; its sort is unchecked against measurements", "r²SCAN": -0.03, "RPBE": -0.04, "PBEsol": -0.02}, {"member": "bare NiSi(010), in the setting Pnma, whose b is the shortest axis", "note": "2p3/2 of surface Si bonded to 4 Ni and Si, and to F of the species; its sort is unchecked against measurements", "r²SCAN": 0.4, "RPBE": 0.34, "PBEsol": 0.33}, {"member": "bare NiAl(110)", "note": "2p3/2 of surface Ni bonded to 6 Al and 4 Ni, and to C of the species; its sort is unchecked against measurements", "r²SCAN": 0.73, "RPBE": 0.67, "PBEsol": 0.65}, {"member": "bare RuAl(110)", "note": "3d5/2 of surface Ru bonded to 6 Al and 4 Ru, and to C of the species; its sort is unchecked against measurements", "r²SCAN": 1.26, "RPBE": 1.17, "PBEsol": 1.12}], "agreement": {"margin": 0.1, "all methods": {"on_each_member's_sign": {"agree": 3, "disagree": 0, "too_close_to_tell": 1}, "on_each_pair's_order": {"agree": 6, "disagree": 0}}, "RPBE against r²SCAN": {"on_each_member's_sign": {"agree": 3, "disagree": 0, "too_close_to_tell": 1}, "on_each_pair's_order": {"agree": 6, "disagree": 0}, "mean_difference": -0.055, "mean_absolute_difference_as_percent_of_the_mean_size": 9.1, "mean_absolute_difference_in_changes_between_members_as_percent_of_their_mean_size": 5.7}, "PBEsol against r²SCAN": {"on_each_member's_sign": {"agree": 3, "disagree": 0, "too_close_to_tell": 1}, "on_each_pair's_order": {"agree": 6, "disagree": 0}, "mean_difference": -0.07, "mean_absolute_difference_as_percent_of_the_mean_size": 12.4, "mean_absolute_difference_in_changes_between_members_as_percent_of_their_mean_size": 11.0}}}]}